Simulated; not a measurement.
{"formula": "CsLu7S11", "space_group": "Cmce", "property": "relaxed structure and ground state", "method": {"name": "PBE", "program": "dft", "in_general": "The crystal is relaxed with density functional theory in a plane-wave PAW code, using PBE, a GGA functional, with spin. DFT starts from a learned potential's guess (PET-MAD or PET-OMat) where that lies near the starting structure, and from the starting structure too where the guess goes far. A few collinear magnetic orders are tried wherever a moment survives, and the relaxation keeps the starting symmetry unless such an order lowers it. All this is at 0 K, for perfectly ordered crystals, without zero-point energy, spin–orbit coupling, a Hubbard U or long-range dispersion forces."}, "values": {"volume_Å3_per_atom": 25.64, "density_g_per_cm3": 5.83, "formation_energy_eV_per_atom": -2.008, "band_gap_eV": 1.92, "least_direct_gap_eV": 2.0, "magnetic_order": "none"}, "structure": {"cell": {"a": 15.373, "b": 13.421, "c": 18.891}, "sites": [["Cs", "8f", 0, 0.0883, 0.0953], ["Lu", "8c", 0.25, 0.25, 0], ["Lu", "8d", 0.3771, 0, 0], ["Lu", "8f", 0, 0.0961, 0.6754], ["Lu", "16g", 0.1274, 0.1744, 0.3266], ["Lu", "16g", 0.2445, 0.0797, 0.841], ["S", "8e", 0.25, 0.263, 0.25], ["S", "8f", 0, 0.0733, 0.4091], ["S", "8f", 0, 0.2385, 0.2475], ["S", "16g", 0.1265, 0.1604, 0.5824], ["S", "16g", 0.1299, 0.1733, 0.9159], ["S", "16g", 0.1298, 0.0026, 0.7448], ["S", "16g", 0.2428, 0.0859, 0.4177]], "relaxed_in": "PBE", "starting_structure": "a measured one from the Crystallography Open Database", "before_relaxation": {"space_group": "Cmce", "cell": {"a": 15.228, "b": 13.357, "c": 18.777}, "sites": [["Cs", "8f", 0, 0.0896, 0.0911], ["Lu", "8c", 0.25, 0.25, 0], ["Lu", "8d", 0.3768, 0, 0], ["Lu", "8f", 0, 0.0969, 0.6758], ["Lu", "16g", 0.1271, 0.1743, 0.3265], ["Lu", "16g", 0.2432, 0.0795, 0.8411], ["S", "8e", 0.25, 0.2638, 0.25], ["S", "8f", 0, 0.0742, 0.4089], ["S", "8f", 0, 0.2363, 0.246], ["S", "16g", 0.1264, 0.1603, 0.5821], ["S", "16g", 0.1277, 0.1727, 0.9165], ["S", "16g", 0.1295, 0.0023, 0.7449], ["S", "16g", 0.2438, 0.0862, 0.4177]]}}, "measured": ["Measured at an unlisted temperature: a = 15.228 Å, b = 13.357 Å and c = 18.777 Å (Lin et al., Inorganic Chemistry, 2012; COD 4328906). The relaxed volume is 2.0% larger. In the measured cell, the relaxed fractional coordinates put every atom within 0.09 Å of its measured place."], "notes_on_the_results": {"notes": ["Relaxed CsLu₇S₁₁: space group Cmce, 76 atoms in the primitive cell, 25.64 Å³ per atom, 5.83 g/cm³", "Neighbours: Cs has 11 S at 3.51 to 4.10 Å. Lu1, Lu2, Lu4 and Lu5 have 6 S at 2.59 to 2.85 Å [LuS₆ octahedron, angles 82 to 99°]. Lu3 has 6 S at 2.60 to 2.78 Å [LuS₆ octahedron, angles 84 to 98°]. S1 has 4 Lu (2 at 2.66 and 2 at 2.72 Å). S2 has 5 Lu (2 at 2.74, 1 at 2.78 and 2 at 2.85 Å). S3 has 3 Lu (1 at 2.60 and 2 at 2.61 Å) and 1 Cs at 3.51 Å. S4 and S6 have 4 Lu at 2.66 to 2.76 Å and 1 Cs at 3.82 to 3.90 Å. S5 has 3 Lu (1 at 2.59, 1 at 2.64 and 1 at 2.65 Å) and 2 Cs at 4.05 and 4.10 Å. S7 has 4 Lu at 2.66 to 2.74 Å and 1 Cs at 3.96 Å. The shortest Lu–Lu distance is 3.44 Å.", "Formation energy: −2.008 eV per atom, from bcc Cs (space group Im-3m), hcp Lu (space group P6_3/mmc) and orthorhombic S₈ (space group Fddd).", "Magnetism: no moments survive from a start with parallel spins.", "Band gap (PBE): 1.92 eV, indirect, from Γ to the zone-boundary point k = (1, 0, 0). The least direct gap is 2.00 eV, at the zone-boundary point k = (1, 0, 0). Here k is in the reciprocal axes of the conventional cell."]}, "run_times": {"this_calculation": ["The learned potential PET-MAD, first guess at the structure, which DFT may not use (76 atoms): 10 s on 4 vCPUs (Intel Xeon).", "PBE single point, 2 runs (76 atoms): 34 s (8 k-points, spin-polarised) and 46 s (24 k-points) on 16 vCPUs.", "PBE relaxation (76 atoms, 8 k-points, 5 steps): 55 s on 16 vCPUs (Intel Xeon).", "PBE single point with band energies, 2 runs (76 atoms, 8 k-points): 35 s (bands at 8 k-points) and 53 s (bands at 12 k-points) on 16 vCPUs.", "Together these used 60 vCPU-minutes."]}}